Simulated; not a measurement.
{"formula": "Sr7Hf(BO3)6", "space_group": "R-3", "property": "orbital make-up of the electronic states", "method": {"name": "r²SCAN, with Löwdin's projections of the states", "program": "our DFT code", "known_error": "In our tests on 61 crystals, our DFT code and VASP agreed within 0.05 eV on a centre and 1 point on a share nine times in ten, but another choice of orbitals often changes a share by 10 to 60% of itself, and typically moves a centre by 0.1 eV, or by 0.3 for an early metal's d and 0.7 for a metal's p."}, "notes": ["Our DFT code projects the states on free atoms' orbitals, made orthogonal by Löwdin's method, and our own script averages over energy, so counts and shares are approximate.", "A shell's centre is the mean energy of the middle 80% of its filled states, over all its element's atoms, and its marks are the means around their 10% and 90% points. Its count includes its share of the bonds, so a formally empty shell has one too.", "What a shell has below the lowest energy that is counted, as in the 2s bands of N, O and F, is left out, so its count can be short.", "Energies are from the valence-band top, and states are counted down to −12 eV. A shell may have gaps between its marks, so its centre is a mean and needn't be a level. Weight in a distant band can pull a mark far out, and the centre too.", "The shares of the highest filled and the lowest empty state are means over any states that are degenerate with them. Those within 0.3 eV can differ, since a flatter band nearby can outweigh that state.", "The empty d shell of Sr is projected on for the shares, and not for the counts.", "The d shell of Sr is wide enough to take in part of the neighbours' states, so its weight in the filled states can be too high.", "These states are calculated without spin–orbit coupling, which would split Hf 5d.", "The remaining notes are on the crystal's structure and ground state.", "The gap in r²SCAN is typically 20 to 30% too narrow, by our tests."], "caution": "Some of these results are doubtful; see the notes after them.", "values": {"filled_shells": {"Hf 5d": {"electrons_per_atom": 1.8, "centre_eV": -4.06, "lower_mark_eV": -6.2, "upper_mark_eV": -1.7}, "B 2p": {"electrons_per_atom": 1.1, "centre_eV": -3.99, "lower_mark_eV": -5.0, "upper_mark_eV": -2.8}, "O 2p": {"electrons_per_atom": 5.1, "centre_eV": -2.35, "lower_mark_eV": -5.1, "upper_mark_eV": -0.4}}, "shares_within_0.3_eV_of_the_valence_band_top_percent": {"O 2p": 94, "Sr 4d": 3, "the rest": 2}, "shares_within_0.3_eV_of_the_conduction_band_bottom_percent": {"Hf 5d": 39, "Sr 4d": 6, "O 2p": 6, "B 2p": 2, "the rest": 46}, "shares_of_the_highest_filled_state_percent": {"O 2p": 96, "Sr 4d": 2, "the rest": 2}, "shares_of_the_lowest_empty_state_percent": {"Hf 5d": 26, "Sr 4d": 5, "O 2p": 3, "B 2p": 2, "the rest": 64}}, "structure": {"cell": {"a": 12.497, "c": 9.411}, "sites": [["Sr", "3a", 0, 0, 0], ["Sr", "18f", 0.0406, 0.4629, 0.3161], ["Hf", "3b", 0, 0, 0.5], ["B", "18f", 0.0554, 0.1989, 0.2429], ["O", "18f", 0.0066, 0.7428, 0.7992], ["O", "18f", 0.04, 0.1561, 0.3844], ["O", "18f", 0.0475, 0.8668, 0.158]], "relaxed_in": "r²SCAN", "starting_structure": "a calculated one from the Materials Cloud three-dimensional crystals database, as copied in the data set Massive Atomic Diversity"}, "ground_state": {"method": "r²SCAN", "program": "our DFT code", "energy_above_hull_meV_per_atom": 0, "magnetic_order": "none"}, "notes_on_the_results": {"notes": ["The rest of the states lies in shells that aren't named, such as most elements' outer s, or in no orbital, as between the atoms. At the conduction-band bottom it is so large that the named shells are a poor description. Most metals' empty p shells aren't projected on, so their neighbours' counts and shares take in part of that weight."]}, "run_times": {"this_property": ["Our DFT code, r²SCAN single point with density of states, 2 runs (32 atoms, 4×4×4 k-mesh, 8×8×8 k-mesh for the density of states): 43 to 49 s each on 16 vCPUs (AMD EPYC).", "Of these, the runs added for the analysis of the shells (methods run: r²SCAN) used 13 vCPU-minutes.", "Of these, the runs added for the analysis of the band edges (methods run: r²SCAN) used 11 vCPU-minutes.", "A calculation may also rest on runs that weren't added for it."]}}